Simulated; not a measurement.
{"formula": "Bi2Te3", "space_group": "R-3m", "property": "sound speeds, the Debye temperature, and rough estimates of the thermal conductivity", "method": {"name": "Christoffel's equation for sound, starting from the crystal as relaxed in LDA", "program": "dft", "run_in": "LDA", "by_quantity": ["Debye temperature, longitudinal speed of sound, transverse speed of sound: LDA, from the elastic constants"], "in_general": "The elastic constants, from strained cells in the ground state's own method, give the speeds and the Debye temperature. Cahill's model gives the conductivity of a glass, and Slack's formula a rough one for the crystal, with no scattering calculated and the anharmonicity guessed from Poisson's ratio. In our test on 51 measured crystals, with r²SCAN's elastic constants, Slack's was typically off by a factor of 2.6, either way. The ground state's own program gives the stresses. Our own scripts fit the elastic constants to them, and apply the published formulas.", "caveats": ["LDA has no long-range dispersion forces, so any speed that rests on contacts between neutral layers, chains or molecules is unsure."]}, "notes": ["LDA has no long-range dispersion forces, so any speed that rests on contacts between neutral layers, chains or molecules is unsure."], "values": {"longitudinal_sound_speed_of_a_polycrystal_in_km/s": 3.01, "shear_sound_speed_of_a_polycrystal_in_km/s": 1.74, "Debye_mean_of_the_sound_speeds_in_km/s": 1.85, "highest_sound_speed_in_any_direction_in_km/s": 3.68, "lowest_sound_speed_in_any_direction_in_km/s": 1.33, "acoustic_impedance_of_a_polycrystal_in_MRayl": 24.5, "Debye_temperature_from_the_elastic_constants_in_K": 172, "least_lattice_thermal_conductivity_at_300_K_by_Cahill's_model_in_W/(m_K)": 0.35, "lattice_thermal_conductivity_at_300_K_by_Slack's_formula_in_W/(m_K)": 4.3}, "structure": {"cell": {"a": 4.349, "c": 29.971}, "sites": [["Bi", "6c", 0, 0, 0.4001], ["Te", "3a", 0, 0, 0], ["Te", "6c", 0, 0, 0.2093]], "relaxed_in": "LDA", "starting_structure": "a measured one from the Crystallography Open Database"}, "notes_on_the_results": {"notes": ["Sound, from the elastic constants by the DFT code's LDA: in a polycrystal 3.01 km/s lengthwise and 1.74 in shear, from a bulk modulus of 40.7 GPa, a shear modulus of 24.7 GPa and a density of 8.13 g/cm³. Its acoustic impedance is 24.5 MRayl.", "The three waves' speeds in km/s are 3.13, 2.52 and 1.33 along a; 2.55, 2.11 and 2.11 along c. Over all directions they range from 1.33 to 3.68.", "Debye temperature: 172 K, from a mean speed of 1.85 km/s, which is over the single crystal's directions and weights the slowest waves most.", "Cahill's model gives 0.35 W/(m K) at 300 K for the conductivity that its lattice would have as a glass, which is roughly the least that it could have.", "Slack's formula gives 4.3 W/(m K) at 300 K, for 5 atoms in the primitive cell and a Grüneisen parameter of 1.49, which is only guessed from Poisson's ratio, 0.25. No scattering of phonons was calculated."]}, "run_times": {"this_calculation": ["LDA relaxation in a fixed cell for the elastic constants, 5 runs (5 atoms, 16×16×16 k-mesh): from 65 s (3 steps) to 3.9 min (4 steps) on 16 vCPUs (Intel Xeon), summing to 9.5 min.", "LDA single point for the elastic constants (5 atoms, 16×16×16 k-mesh): 26 s on 16 vCPUs (Intel Xeon).", "Together these used 2.6 vCPU-hours."]}}